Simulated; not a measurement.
{"material": "amorphous SiO₂/largely crystalline HfO₂ with an oxide layer of 75% Ge and 25% Ba", "family": "dipole layers between amorphous silica and largely crystalline hafnia", "design": {"dopant": "Ba", "codopant": "Ge", "share": 75}, "added_cations_1e14_per_cm2": {"Ba": 1.81, "Ge": 5.44}, "method": "Learned potentials made this structure. NEP89 quenched the two films, and PET-MAD relaxed them, and then, with every mass set to 25 u, melted the middle of the stack at 5000 K, held it at 3200 K for 4.5 ps, cooled it to 1400 K in 9 ps and then to 100 K, and relaxed it. r²SCAN at 500 eV (PAW, Γ point, dipole correction) then relaxed it for up to 12 steps, towards 0.12 eV/Å. Atoms tagged 0 stayed where the potentials put them, and those tagged 2 moved as one body. The undoped stacks' and crystalline oxides' values were calculated beforehand in the DFT code, with the same PAW files. A threshold shift is the vacuum step of a blank, which is the same stack with a layer of HfO₂, less this stack's.", "check_against_measurements": "This method missed its check: for six elements, differences between mean shifts were 0.32 V off, where 0.25 was allowed and predicting no change gives 0.44. That supports a large change's direction, and not its size. The other quantities are unchecked. No measured shift was compared for Ba. No measured shift was compared for Ge.", "limits": "There is no silicon channel, gate metal or fixed charge, and the layer was put at the interface by hand. The potentials have no explicit long-range electrostatics. PET-MAD's energies favour large dipoles more than r²SCAN's do, so it probably exaggerates differences between layers. The slab's free faces can set its gap. The melt's height is fixed by an assumed volume for each oxide, which the added thickness mostly repeats.", "note": "This is one small glass. Its step scatters from glass to glass by 0.6 to 1.2 V, depending on the layer, so only the mean of many is a prediction. A state's shares are as the DFT code divides it among the atoms, and another division would give other shares.", "zero_of_the_shifts": "The blank only adds HfO₂ to HfO₂, which should shift nothing, yet its vacuum step lies 0.26 ± 0.05 V from that of the stack with no layer, for an unknown cause. So the zero of these shifts is unsure by about that much, and those from the blank were mostly more negative than the measured ones.", "threshold_shift_of_all_cells_V": {"mean": -0.513, "standard_error": 0.077, "cells": 126, "mean_from_the_stack_with_no_layer": -0.243}, "r2SCAN": {"vacuum_step_hafnia_less_silica_eV": -0.576, "slab_gap_eV": 3.981, "highest_filled_state_shares": {"O": 0.95, "Si": 0.0, "Hf": 0.05, "Ba": 0.0, "Ge": 0.0}, "lowest_empty_state_shares": {"O": 0.62, "Si": 0.04, "Hf": 0.05, "Ba": 0.03, "Ge": 0.27}, "threshold_shift_V": -0.719, "largest_force_left_eV_per_angstrom": 0.368, "dopants": {"Ba": {"effective_coordination_number": 5.05, "oxygen_bond_angstrom": 2.743, "share_of_its_oxygens_on_Si": 0.58, "share_of_its_oxygens_on_Hf": 0.33}, "Ge": {"effective_coordination_number": 4.25, "oxygen_bond_angstrom": 1.777, "share_of_its_oxygens_on_Si": 0.15, "share_of_its_oxygens_on_Hf": 0.6}}, "Si_O_Si_bridges": 45, "oxygens_on_one_Si": 6, "O_O_bonds": 0}, "structure_from_the_learned_potentials": {"cell_angstrom": [10.5, 10.5, 29.0], "elements": "O O Si O O O O Si O O O Si O O O Si O Si Si O O O O O O O Si O Si Si O O O Si O O Si O Si O Si O O O O Si O O Si O Si O O O O Si O O Si O O Si Si O O Si Si O Si Si O O O O Hf O O O O O O O O O Hf Hf O Hf Hf O O Hf O Hf O O O Hf O Hf Hf O O O O O O Hf Hf O O O Hf Hf O O Hf O Hf O O Hf O O O Hf O O O O Hf Hf O Hf O O O Hf O O O O Hf Hf O Ba Ge Ba Ge Ge O O O O O Ge O O O O O O O Ge O Ge", "tags": "1000100110000110010010110010011010101111100110011111001110000100111100112212111222122212111221121121212122212211121212112222122111122211211121211111111111111111111111", "positions_angstrom": [[6.397, 9.286, 9.717], [10.329, 9.98, 5.331], [3.38, 1.358, 6.034], [6.757, 5.049, 8.228], [0.712, 9.287, 9.824], [6.169, 8.656, 5.53], [4.841, 9.188, 7.713], [3.423, 8.636, 11.8], [3.343, 4.78, 11.519], [3.032, 5.545, 5.105], [8.821, 7.913, 5.406], [7.364, 7.682, 6.074], [7.902, 3.769, 6.259], [8.065, 7.49, 10.271], [0.126, 2.124, 10.437], [0.332, 0.782, 6.149], [10.494, 8.426, 7.439], [4.051, 2.137, 9.057], [10.331, 9.633, 8.528], [9.469, 2.91, 8.255], [9.4, 4.414, 10.534], [4.723, 3.605, 8.855], [5.313, 5.857, 10.203], [5.017, 0.883, 9.472], [10.488, 4.592, 6.55], [1.016, 7.548, 5.14], [10.296, 3.399, 9.583], [3.54, 8.05, 5.768], [9.413, 3.357, 6.694], [4.62, 5.77, 11.671], [7.154, 2.558, 13.03], [0.295, 0.471, 7.752], [0.574, 5.021, 12.561], [10.304, 8.426, 5.809], [4.266, 7.265, 12.197], [1.853, 0.997, 5.713], [0.511, 8.22, 11.032], [5.696, 5.004, 12.665], [3.197, 3.145, 11.664], [8.804, 6.261, 12.361], [1.104, 3.887, 13.574], [9.912, 2.078, 5.827], [6.963, 6.157, 5.77], [6.596, 3.6, 10.664], [0.95, 4.436, 9.005], [3.625, 4.202, 5.872], [1.872, 6.428, 7.271], [1.872, 8.252, 11.862], [7.663, 8.515, 9.112], [3.866, 9.165, 10.328], [5.903, 4.521, 9.479], [10.281, 3.089, 14.127], [3.558, 1.579, 7.641], [3.666, 2.724, 5.182], [2.982, 2.37, 10.252], [4.945, 9.77, 9.252], [1.287, 9.986, 18.133], [4.324, 0.111, 5.567], [2.386, 6.914, 5.787], [5.187, 4.408, 6.239], [7.48, 7.823, 7.673], [8.311, 7.747, 11.894], [4.714, 9.126, 6.111], [2.556, 3.998, 7.095], [9.7, 8.719, 11.877], [9.994, 5.55, 11.503], [6.054, 3.452, 12.22], [1.996, 2.857, 12.676], [6.7, 4.818, 6.616], [1.29, 4.928, 7.507], [0.234, 6.7, 10.595], [8.78, 9.727, 9.009], [6.466, 5.789, 23.83], [1.216, 8.543, 22.07], [3.107, 4.797, 16.317], [1.207, 5.816, 21.878], [1.164, 7.517, 17.969], [10.244, 3.941, 16.952], [8.261, 7.543, 18.154], [4.72, 8.545, 22.058], [4.718, 0.57, 21.873], [6.466, 0.539, 23.826], [6.413, 1.931, 20.099], [2.963, 5.791, 23.824], [9.968, 9.663, 22.367], [8.214, 1.826, 23.463], [2.938, 4.592, 20.231], [8.214, 7.075, 23.46], [1.394, 0.575, 19.729], [0.734, 2.569, 19.125], [1.814, 4.943, 18.109], [4.716, 1.828, 23.456], [4.714, 3.294, 22.067], [4.721, 0.698, 19.69], [6.468, 4.627, 20.289], [9.965, 8.228, 23.895], [4.611, 9.779, 18.308], [8.067, 0.667, 19.788], [6.463, 8.23, 23.882], [4.75, 5.868, 19.754], [4.715, 7.08, 23.451], [8.046, 10.048, 18.164], [6.463, 2.98, 23.891], [5.368, 1.853, 17.879], [1.211, 3.291, 22.067], [9.963, 5.786, 23.83], [8.222, 8.54, 22.07], [10.028, 8.757, 18.22], [9.961, 4.41, 22.36], [9.962, 2.978, 23.888], [6.356, 7.142, 19.801], [3.066, 1.937, 19.712], [8.271, 6.211, 19.683], [2.962, 4.411, 22.36], [9.958, 10.183, 20.078], [2.969, 8.23, 23.881], [3.187, 8.324, 17.502], [9.969, 0.538, 23.839], [4.386, 1.975, 16.085], [3.247, 7.172, 19.402], [2.963, 2.979, 23.887], [2.968, 9.663, 22.356], [8.221, 0.564, 21.882], [4.717, 5.815, 21.874], [10.056, 4.752, 20.016], [1.214, 1.827, 23.459], [2.97, 0.539, 23.824], [7.975, 2.759, 15.736], [8.618, 0.446, 14.204], [6.442, 9.879, 20.22], [6.532, 3.387, 18.671], [6.466, 4.412, 22.361], [8.212, 3.287, 22.067], [1.212, 7.077, 23.459], [8.559, 2.334, 18.77], [8.152, 4.714, 18.327], [8.213, 5.814, 21.878], [1.345, 6.301, 19.576], [10.338, 1.234, 16.258], [2.981, 10.0, 20.317], [1.211, 0.568, 21.878], [3.13, 9.305, 15.732], [6.472, 9.663, 22.356], [6.504, 8.653, 18.432], [2.973, 1.356, 14.822], [5.572, 8.302, 14.628], [2.376, 3.382, 18.893], [8.916, 0.874, 11.497], [10.018, 10.352, 15.223], [9.742, 3.64, 18.629], [0.817, 10.148, 14.026], [5.875, 0.868, 15.07], [5.365, 7.815, 17.109], [3.608, 9.681, 13.04], [10.046, 7.309, 19.888], [2.539, 10.258, 14.41], [3.264, 6.706, 16.349], [4.657, 3.772, 15.496], [4.931, 4.647, 18.209], [1.908, 4.534, 14.786], [2.885, 2.872, 17.251], [9.767, 8.973, 16.188], [7.197, 8.451, 12.722], [7.323, 1.622, 14.575], [4.651, 2.638, 12.232], [9.755, 2.803, 15.767]]}, "structure_after_r2SCAN": {"cell_angstrom": [10.5, 10.5, 29.0], "elements": "O O Si O O O O Si O O O Si O O O Si O Si Si O O O O O O O Si O Si Si O O O Si O O Si O Si O Si O O O O Si O O Si O Si O O O O Si O O Si O O Si Si O O Si Si O Si Si O O O O Hf O O O O O O O O O Hf Hf O Hf Hf O O Hf O Hf O O O Hf O Hf Hf O O O O O O Hf Hf O O O Hf Hf O O Hf O Hf O O Hf O O O Hf O O O O Hf Hf O Hf O O O Hf O O O O Hf Hf O Ba Ge Ba Ge Ge O O O O O Ge O O O O O O O Ge O Ge", "tags": "1000100110000110010010110010011010101111100110011111001110000100111100112212111222122212111221121121212122212211121212112222122111122211211121211111111111111111111111", "positions_angstrom": [[6.414, 9.288, 9.72], [10.329, 9.98, 5.331], [3.38, 1.358, 6.034], [6.757, 5.049, 8.228], [0.704, 9.403, 9.851], [6.169, 8.656, 5.53], [4.841, 9.188, 7.713], [3.466, 8.715, 11.801], [3.429, 4.761, 11.492], [3.032, 5.545, 5.105], [8.821, 7.913, 5.406], [7.364, 7.682, 6.074], [7.902, 3.769, 6.259], [8.051, 7.503, 10.331], [0.012, 2.31, 10.563], [0.332, 0.782, 6.149], [10.494, 8.426, 7.439], [4.08, 2.124, 9.055], [10.331, 9.633, 8.528], [9.469, 2.91, 8.255], [9.279, 4.644, 10.279], [4.723, 3.605, 8.855], [5.288, 5.917, 10.135], [5.077, 0.885, 9.432], [10.488, 4.592, 6.55], [1.016, 7.548, 5.14], [10.233, 3.497, 9.575], [3.54, 8.05, 5.768], [9.413, 3.357, 6.694], [4.636, 5.829, 11.617], [7.387, 2.809, 12.974], [0.295, 0.471, 7.752], [0.655, 4.875, 12.116], [10.304, 8.426, 5.809], [4.234, 7.287, 12.181], [1.853, 0.997, 5.713], [0.527, 8.336, 11.068], [5.775, 5.135, 12.612], [3.337, 3.131, 11.69], [8.947, 6.276, 12.362], [1.166, 3.99, 13.349], [9.912, 2.078, 5.827], [6.963, 6.157, 5.77], [6.633, 3.682, 10.625], [0.965, 4.442, 9.003], [3.625, 4.202, 5.872], [1.872, 6.428, 7.271], [1.897, 8.366, 11.883], [7.668, 8.489, 9.131], [3.876, 9.156, 10.284], [5.882, 4.558, 9.461], [10.386, 3.224, 13.996], [3.558, 1.579, 7.641], [3.666, 2.724, 5.182], [3.068, 2.321, 10.305], [4.967, 9.769, 9.244], [1.776, 10.252, 17.949], [4.324, 0.111, 5.567], [2.386, 6.914, 5.787], [5.187, 4.408, 6.239], [7.48, 7.823, 7.673], [8.33, 7.738, 11.968], [4.714, 9.126, 6.111], [2.556, 3.998, 7.095], [9.685, 8.775, 11.914], [10.01, 5.638, 11.311], [6.181, 3.574, 12.203], [2.166, 2.858, 12.736], [6.7, 4.818, 6.616], [1.29, 4.928, 7.507], [0.257, 6.854, 10.508], [8.779, 9.703, 8.997], [6.962, 6.175, 23.638], [1.712, 8.929, 21.877], [2.913, 5.067, 16.103], [1.704, 6.202, 21.686], [1.537, 7.81, 17.852], [10.752, 4.153, 16.75], [8.625, 7.828, 17.974], [5.216, 8.931, 21.865], [5.215, 0.956, 21.68], [6.963, 0.925, 23.633], [6.89, 2.263, 19.88], [3.46, 6.177, 23.632], [10.465, 10.049, 22.175], [8.711, 2.212, 23.27], [3.454, 4.935, 20.035], [8.711, 7.461, 23.267], [1.87, 0.888, 19.536], [1.172, 2.892, 19.054], [2.023, 5.246, 18.072], [5.212, 2.214, 23.264], [5.211, 3.68, 21.875], [5.193, 1.047, 19.45], [7.004, 5.031, 20.07], [10.462, 8.614, 23.702], [5.11, 10.073, 18.062], [8.561, 1.021, 19.6], [6.96, 8.616, 23.689], [5.263, 6.341, 19.411], [5.212, 7.466, 23.259], [8.495, 10.341, 18.029], [6.96, 3.366, 23.699], [5.72, 2.24, 17.694], [1.708, 3.677, 21.874], [10.459, 6.172, 23.638], [8.718, 8.926, 21.877], [10.418, 9.068, 18.084], [10.458, 4.796, 22.167], [10.459, 3.364, 23.695], [6.903, 7.557, 19.851], [3.53, 2.255, 19.54], [8.699, 6.514, 19.536], [3.459, 4.797, 22.167], [10.442, 10.521, 19.886], [3.466, 8.616, 23.688], [3.498, 8.573, 17.498], [10.466, 0.924, 23.646], [4.659, 2.445, 15.952], [3.557, 7.501, 19.4], [3.46, 3.365, 23.694], [3.465, 10.049, 22.164], [8.718, 0.95, 21.689], [5.213, 6.201, 21.682], [10.48, 5.081, 19.907], [1.71, 2.213, 23.266], [3.467, 0.925, 23.631], [8.268, 3.033, 15.709], [8.893, 0.671, 14.126], [6.905, 10.242, 20.031], [7.013, 3.731, 18.491], [6.962, 4.798, 22.169], [8.709, 3.673, 21.875], [1.709, 7.463, 23.266], [9.072, 2.652, 18.576], [8.68, 5.034, 18.113], [8.71, 6.2, 21.686], [1.719, 6.641, 19.515], [10.625, 1.44, 16.168], [3.478, 10.336, 20.096], [1.708, 0.954, 21.686], [3.604, 9.323, 15.611], [6.969, 10.049, 22.164], [6.916, 8.953, 18.398], [3.291, 1.476, 14.92], [5.67, 7.226, 14.816], [2.802, 3.735, 18.831], [8.807, 0.881, 11.387], [10.348, 10.569, 15.102], [10.242, 3.985, 18.478], [1.2, 10.333, 14.001], [6.107, 1.347, 14.979], [5.524, 7.629, 17.648], [3.779, 9.822, 12.921], [10.422, 7.673, 19.755], [2.936, 10.375, 14.413], [3.496, 6.871, 16.266], [4.592, 4.281, 15.261], [5.461, 4.922, 18.062], [1.856, 4.916, 14.452], [3.155, 3.251, 17.145], [10.125, 9.187, 16.066], [7.182, 8.264, 12.88], [7.637, 1.884, 14.527], [4.814, 2.696, 12.261], [10.045, 3.004, 15.688]]}, "run_times": ["melt and quench of 2 cells with the learned potential PET-MAD, 64 runs (166 atoms): 2,185 to 6,612 s each on 4 vCPUs (AMD EPYC, Intel Xeon).", "r²SCAN relaxation, 128 runs (166 atoms): 106 to 1,053 s each on 16 vCPUs (AMD EPYC, Intel Xeon).", "HSE06 single point, 4 runs (166 atoms): 388 to 528 s each on 16 vCPUs (AMD EPYC)."]}